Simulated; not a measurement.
{"property": "hyperfine couplings of a paramagnetic defect, as ESR and ENDOR would see them", "host": "α-quartz SiO₂", "formula": "SiO2", "defect": "N on a site of O next to N on a site of O", "symbol": "N_O–N_O", "charge": -1, "spin_S": "1/2", "method": "Every coupling is calculated by DFT, and not measured, in the plane-wave PAW program VASP 6.6.1 (a patched build), with the tensors as in Szász, Hornos, Marsman and Gali (Phys. Rev. B 88, 075202). Each is under its method's name: the screened hybrid HSE06; DD-PBE0, an unscreened hybrid with a share of 1/ε∞ = 0.417 of exact exchange (with ε∞ from r²SCAN in our DFT code); the meta-GGA r²SCAN; or the GGA PBEsol. With less exact exchange a trapped carrier tends to spread further. The cell has 144 sites, on r²SCAN's lattice from our DFT code, with the Γ point alone, a cutoff of 400 eV and the PAW files N, O and Si_GW. The starting structure and the spin came from an earlier search over sites, shapes and spins, in r²SCAN and HSE06 in our DFT code. HSE06 relaxed it at that spin, aiming at forces under 0.05 eV/Å. Each method was then made self-consistent at that one structure and spin, from HSE06's orbitals. The contact term includes VASP's perturbative term for the core's polarisation at N and O, which VASP finds with a GGA's potential in every method. It leaves out the frozen core's polarisation at Si. The calculation is scalar-relativistic, with no spin–orbit coupling, and so has no g shift and no orbital term. It has no vibrations either. Nuclear spins, moments and abundances are from EasySpin's table, after Stone (IAEA INDC(NDS)-0658 and 0650).", "lab_check": "For nuclei other than transition-metal guests' own, the method passed its check against 73 measured couplings of 45 centres: HSE06's median error in a coupling's size was 7%, with 65 within 30%. DD-PBE0's was 7%, r²SCAN's 10% and PBEsol's 19%. HSE06's median error in 16 measured quadrupole couplings' sizes was 8%, and 58 of 71 centres had the point group of their source's model. Signs weren't checked, and many of the measured values were read from abstracts or from others' tables. Another 8 measured centres have no finished calculation.", "known_error": "In tests in HSE06 on a few centres, the largest coupling of the atom with the most spin changed by up to 7% in a cell twice as large (5 centres, in SiC, AlN, Si₃N₄ and HfO₂), by up to 3% with a higher cutoff and finer grids (9 centres), and by under 1% when relaxed further (10). In the first two of those tests, weaker couplings changed by up to 11% and 6%. All of those were at the Γ point. For five more centres in smaller cells of InGaZnO₄, In₂O₃ and ZnO, three of them at a mean-value point, the higher cutoff and finer grids changed none by over 4%. In narrower gaps the spin reaches further, and the errors are larger: for Se⁺ in Si, in PBEsol, 512 sites on a mesh changed the nearest Si's coupling by about 20%, and a weaker one by over a factor of two. Each PAW file was tested on a few small radicals or free ions, against all-electron X2C in PySCF in the same functional, with the coupling's operator by our own code. Each isotope below has VASP's error in a for the worst test with s-like spin, and for the worst with pure p or d spin, whose a comes from polarisation alone, where there was such a test. Those errors are percentages of the all-electron HSE06 value, and a positive one lies on the side away from zero. With p or d spin, much of r²SCAN's and PBEsol's difference from HSE06 in a is this error in the core's treatment, so b and the atoms' spins compare the functionals more fairly. The field gradients weren't tested in that way. Quadrupole couplings of B, Zn, Ga, Ge and In may be somewhat off. Searching 61 defects again, with three times the random moves, found a lower state at 7 of their 183 stable charges (4%).", "definitions": "Couplings are for H = S·A·I, with the state's whole spin S, and include the sign of the isotope's magnetic moment. The isotropic part a is the contact term. The axial part b is half of the dipolar principal value of largest size, so an axial tensor has a + 2b along its axis and a − b across it. At g = 2, 28.0 MHz splits a line by 1 mT. Vzz is the electric field gradient's principal value of largest size, and η is |Vxx − Vyy|/|Vzz|. In the methods other than HSE06, b and Vzz are from the principal values whose axes lie nearest to HSE06's. An atom's spin is the net spin, in electrons, of all the space that is nearer to it than to any other atom, so a vacancy's is shared among its neighbours. The parts by angular momentum are those within its PAW sphere, which misses much of a diffuse orbital and can take in some of a neighbour's. Places are in Å from the defect's middle. They and the axes are in the Cartesian frame of the primitive cell below. A small v is a vacancy.", "notes": ["DD-PBE0 gathers the spin more tightly, and has a force of 0.6 eV/Å at this structure. In a host that screens so weakly HSE06 can still spread a hole too far."], "structure_in_HSE06": {"in_words": "One N lies on a 2-fold site of O, with 2 Si at 1.63 to 1.64 Å. One N lies on a 2-fold site of O, with 2 Si at 1.67 Å. Those two atoms are 2.68 Å apart.", "atoms_as_element_x_y_z_spin": ["N 0.96 0.27 0.89 0.36", "N -0.96 -0.27 -0.89 0.59", "Si 1.55 -1.14 1.47 0.01", "Si 0.09 0.91 -0.33 -0.02", "Si -0.86 -1.43 -2.08 0.01"]}, "spin_on_all_atoms_by_element": {"HSE06": {"N": 0.95, "O": 0.04, "Si": 0.01}, "DD-PBE0": {"N": 0.97, "O": 0.03, "Si": -0.01}, "r²SCAN": {"N": 0.94, "O": 0.05, "Si": 0.0}, "PBEsol": {"N": 0.9, "O": 0.07, "Si": 0.03}}, "isotopes": {"¹⁴N": {"I": "1", "γ/2π_MHz/T": 3.078, "Q_barn": 0.02044, "natural_abundance_percent": 99.632, "tests_on_radicals": {"with s-like spin": {"all_electron_a_in_HSE06_MHz": 127, "VASP's_error_percent": {"HSE06": 2, "r²SCAN": 13, "PBEsol": 5}}, "with pure p spin": {"all_electron_a_in_HSE06_MHz": 26.2, "VASP's_error_percent": {"HSE06": 6, "r²SCAN": 67, "PBEsol": 22}}, "VASP's_error_in_b_in_HSE06_percent": 3}}, "²⁹Si": {"I": "1/2", "γ/2π_MHz/T": -8.465, "natural_abundance_percent": 4.6832, "tests_on_radicals": {"with s-like spin": {"all_electron_a_in_HSE06_MHz": -416, "VASP's_error_percent": {"HSE06": 1, "r²SCAN": -5, "PBEsol": 2}}, "with pure p spin": {"all_electron_a_in_HSE06_MHz": -145, "VASP's_error_percent": {"HSE06": 3, "r²SCAN": -15, "PBEsol": 8}}, "VASP's_error_in_b_in_HSE06_percent": -1}}, "¹⁷O": {"I": "5/2", "γ/2π_MHz/T": -5.774, "Q_barn": -0.0256, "natural_abundance_percent": 0.038, "tests_on_radicals": {"with s-like spin": {"all_electron_a_in_HSE06_MHz": -275, "VASP's_error_percent": {"HSE06": 3, "r²SCAN": 15, "PBEsol": 6}}, "with pure p spin": {"all_electron_a_in_HSE06_MHz": -58.8, "VASP's_error_percent": {"HSE06": 5, "r²SCAN": 69, "PBEsol": 19}}, "VASP's_error_in_b_in_HSE06_percent": 2}}}, "about_the_shells": "No symmetry was imposed on the runs. The approximate point group has those of the crystal's operations that keep the nearby atoms within 0.07 Å (0.2 Å in a flexible network, if its bonds match), and the main spins and their couplings within 15%, in HSE06 or on a mesh if one was run. Spins and tensors are averaged over it, since the supercell and its k-point often have less symmetry than the defect. Where they split like nuclei by more than that, the group found is too low. A shell is the nuclei of one element that lie about as far from the defect's middle and whose principal values match within about 5% of the largest, by symmetry or by chance. Its values are their mean, and its place, neighbours and axis are those of one of them. Only the defect's own atoms, those with the most spin and the most strongly coupled are given, and none that lies nearly as close to the defect's image in the next cell. The values are for one frozen structure, whose spin can be gathered on fewer atoms than ESR finds. A real centre that hops or tunnels between like distortions shows their average, and one on another of the host's sites may differ.", "approximate_point_group": "C1", "shells": [{"nucleus": "¹⁴N", "count": 1, "role": "the defect's own and the one with the most spin in HSE06", "place_Å": "-0.96 -0.27 -0.89", "neighbours": "2 Si at 1.67 Å", "spin_on_each_atom": {"HSE06": 0.592, "DD-PBE0": 0.664, "r²SCAN": 0.574, "PBEsol": 0.521}, "spin_in_its_sphere_in_HSE06": {"s": 0.014, "p": 0.388}, "isotropic_a_MHz": {"HSE06": 17.6, "DD-PBE0": 21.9, "r²SCAN": 33.5, "PBEsol": 12.2}, "core's_part_of_a_in_HSE06_MHz": -28.2, "axial_b_MHz": {"HSE06": 28.5, "DD-PBE0": 31.8, "r²SCAN": 28.0, "PBEsol": 24.3}, "principal_values_in_HSE06_MHz": [74.6, -11.3, -10.5], "axis_of_b_in_HSE06": "0.54 -0.50 0.67", "quadrupole_coupling_eQVzz/h_MHz": {"HSE06": 3.78, "DD-PBE0": 4.36, "r²SCAN": 3.65, "PBEsol": 3.13}, "η_in_HSE06": 0.63}, {"nucleus": "¹⁴N", "count": 1, "role": "the defect's own", "place_Å": "0.96 0.27 0.89", "from_the_nearest_atom_with_the_most_spin_Å": 2.68, "neighbours": "2 Si at 1.63 to 1.64 Å", "spin_on_each_atom": {"HSE06": 0.361, "DD-PBE0": 0.311, "r²SCAN": 0.371, "PBEsol": 0.383}, "spin_in_its_sphere_in_HSE06": {"s": 0.008, "p": 0.247}, "isotropic_a_MHz": {"HSE06": 7.5, "DD-PBE0": 7.68, "r²SCAN": 17.3, "PBEsol": 6.32}, "core's_part_of_a_in_HSE06_MHz": -18.2, "axial_b_MHz": {"HSE06": 18.1, "DD-PBE0": 16.2, "r²SCAN": 18.6, "PBEsol": 18.1}, "principal_values_in_HSE06_MHz": [43.8, -11.0, -10.3], "axis_of_b_in_HSE06": "0.68 0.61 0.41", "quadrupole_coupling_eQVzz/h_MHz": {"HSE06": -2.48, "DD-PBE0": -2.29, "r²SCAN": -2.41, "PBEsol": -2.43}, "η_in_HSE06": 0.86}, {"nucleus": "²⁹Si", "count": 1, "place_Å": "0.09 0.91 -0.33", "from_the_nearest_atom_with_the_most_spin_Å": 1.67, "neighbours": "2 N at 1.64 to 1.67 Å and 2 O at 1.65 Å", "spin_on_each_atom": {"HSE06": -0.018, "DD-PBE0": -0.024, "r²SCAN": -0.018, "PBEsol": -0.007}, "spin_in_its_sphere_in_HSE06": {"s": -0.005, "p": -0.014, "d": 0.004}, "isotropic_a_MHz": {"HSE06": 45.6, "DD-PBE0": 54.0, "r²SCAN": 43.7, "PBEsol": 34.2}, "axial_b_MHz": {"HSE06": 1.2, "DD-PBE0": 1.67, "r²SCAN": 1.08, "PBEsol": 0.13}, "principal_values_in_HSE06_MHz": [48.0, 45.1, 43.7], "axis_of_b_in_HSE06": "-0.06 0.95 -0.31"}, {"nucleus": "²⁹Si", "count": 1, "place_Å": "-0.86 -1.43 -2.08", "from_the_nearest_atom_with_the_most_spin_Å": 1.67, "neighbours": "3 O at 1.63 Å and 1 N at 1.67 Å", "spin_on_each_atom": {"HSE06": 0.015, "DD-PBE0": 0.014, "r²SCAN": 0.012, "PBEsol": 0.017}, "spin_in_its_sphere_in_HSE06": {"s": -0.003, "p": -0.001, "d": 0.009}, "isotropic_a_MHz": {"HSE06": 27.5, "DD-PBE0": 34.0, "r²SCAN": 27.7, "PBEsol": 21.5}, "axial_b_MHz": {"HSE06": -1.63, "DD-PBE0": -1.66, "r²SCAN": -1.61, "PBEsol": -1.7}, "principal_values_in_HSE06_MHz": [30.0, 28.3, 24.3], "axis_of_b_in_HSE06": "-0.54 0.82 -0.21"}, {"nucleus": "¹⁷O", "count": 1, "place_Å": "-1.83 -1.00 -3.32", "from_the_nearest_atom_with_the_most_spin_Å": 2.68, "neighbours": "2 Si at 1.60 to 1.63 Å", "spin_on_each_atom": {"HSE06": 0.021, "DD-PBE0": 0.02, "r²SCAN": 0.024, "PBEsol": 0.026}, "spin_in_its_sphere_in_HSE06": {"s": 0.001, "p": 0.017}, "isotropic_a_MHz": {"HSE06": -11.8, "DD-PBE0": -12.6, "r²SCAN": -13.4, "PBEsol": -11.2}, "core's_part_of_a_in_HSE06_MHz": 2.74, "axial_b_MHz": {"HSE06": -3.75, "DD-PBE0": -3.64, "r²SCAN": -4.24, "PBEsol": -4.33}, "principal_values_in_HSE06_MHz": [-19.3, -8.1, -7.93], "axis_of_b_in_HSE06": "0.08 0.59 0.80", "quadrupole_coupling_eQVzz/h_MHz": {"HSE06": -5.27, "DD-PBE0": -5.38, "r²SCAN": -5.0, "PBEsol": -4.95}, "η_in_HSE06": 0.19}, {"nucleus": "²⁹Si", "count": 1, "place_Å": "1.55 -1.14 1.47", "from_the_nearest_atom_with_the_most_spin_Å": 3.56, "neighbours": "1 N at 1.63 Å and 3 O at 1.64 to 1.65 Å", "spin_on_each_atom": {"HSE06": 0.008, "DD-PBE0": 0.004, "r²SCAN": 0.008, "PBEsol": 0.013}, "spin_in_its_sphere_in_HSE06": {"s": -0.001, "p": 0.001, "d": 0.006}, "isotropic_a_MHz": {"HSE06": 13.2, "DD-PBE0": 13.8, "r²SCAN": 14.9, "PBEsol": 11.2}, "axial_b_MHz": {"HSE06": -1.99, "DD-PBE0": -1.67, "r²SCAN": -2.08, "PBEsol": -2.31}, "principal_values_in_HSE06_MHz": [15.5, 14.8, 9.17], "axis_of_b_in_HSE06": "0.79 -0.13 0.60"}, {"nucleus": "¹⁷O", "count": 1, "place_Å": "3.05 -0.96 2.10", "from_the_nearest_atom_with_the_most_spin_Å": 5.05, "neighbours": "2 Si at 1.60 to 1.64 Å", "spin_on_each_atom": {"HSE06": 0.006, "DD-PBE0": 0.004, "r²SCAN": 0.007, "PBEsol": 0.009}, "spin_in_its_sphere_in_HSE06": {"s": 0.001, "p": 0.004}, "isotropic_a_MHz": {"HSE06": -4.77, "DD-PBE0": -3.69, "r²SCAN": -5.89, "PBEsol": -6.22}, "core's_part_of_a_in_HSE06_MHz": 0.61, "axial_b_MHz": {"HSE06": -0.98, "DD-PBE0": -0.75, "r²SCAN": -1.18, "PBEsol": -1.35}, "principal_values_in_HSE06_MHz": [-6.74, -3.87, -3.71], "axis_of_b_in_HSE06": "-0.53 0.80 -0.27", "quadrupole_coupling_eQVzz/h_MHz": {"HSE06": -5.32, "DD-PBE0": -5.39, "r²SCAN": -5.07, "PBEsol": -5.05}, "η_in_HSE06": 0.19}, {"nucleus": "¹⁷O", "count": 1, "place_Å": "1.02 1.49 -1.56", "from_the_nearest_atom_with_the_most_spin_Å": 2.73, "neighbours": "2 Si at 1.59 to 1.65 Å", "spin_on_each_atom": {"HSE06": 0.003, "DD-PBE0": 0.002, "r²SCAN": 0.005, "PBEsol": 0.007}, "spin_in_its_sphere_in_HSE06": {"p": 0.005}, "isotropic_a_MHz": {"HSE06": 2.79, "DD-PBE0": 2.74, "r²SCAN": 2.61, "PBEsol": 3.01}, "core's_part_of_a_in_HSE06_MHz": 0.85, "axial_b_MHz": {"HSE06": -1.19, "DD-PBE0": -1.03, "r²SCAN": -1.44, "PBEsol": -1.67}, "principal_values_in_HSE06_MHz": [4.32, 3.64, 0.41], "axis_of_b_in_HSE06": "0.84 0.16 0.52", "quadrupole_coupling_eQVzz/h_MHz": {"HSE06": -4.99, "DD-PBE0": -5.1, "r²SCAN": -4.73, "PBEsol": -4.68}, "η_in_HSE06": 0.21}], "agreement_between_methods": {"about": "Each is against HSE06. The overlap is 1 − Σ|s − s′|/Σ(|s| + |s′|) over all atoms, and is 1 where their spins are the same. The counts and the mean are over the shells above that have a principal value of 5 MHz or more in HSE06, and the mean is of the changes' sizes, in the principal value whose axis lies nearest to that of HSE06's largest.", "DD-PBE0": {"overlap_of_the_atoms'_spins": 0.93, "shells_with_the_same_sign_of_a": "7 of 7", "same_strongest_shell": true, "mean_change_in_the_largest_principal_value_percent": 13}, "r²SCAN": {"overlap_of_the_atoms'_spins": 0.98, "shells_with_the_same_sign_of_a": "7 of 7", "same_strongest_shell": true, "mean_change_in_the_largest_principal_value_percent": 14}, "PBEsol": {"overlap_of_the_atoms'_spins": 0.93, "shells_with_the_same_sign_of_a": "7 of 7", "same_strongest_shell": true, "mean_change_in_the_largest_principal_value_percent": 16}}, "host_crystal": {"space_group": "P3_221", "primitive_cell_Å": ["4.9192 0.0000 0.0000", "-2.4596 4.2602 0.0000", "0.0000 0.0000 5.4160"], "supercell_matrix": [[-2, 1, 0], [-2, -3, 0], [2, 1, 2]], "nearest_image_Å": 13}, "run_times": ["a rough start in PBEsol or PBEsol+U, an HSE06 relaxation, and the couplings in HSE06 and then in the three other methods, in VASP (144 atoms): 4,079 s on 16 vCPUs (AMD EPYC)."]}